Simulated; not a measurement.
{"formula": "ZnGaAlTe4", "space_group": "I-4", "property": "electric field gradients and quadrupole couplings", "method": {"name": "r²SCAN+rVV10", "program": "dft", "known_error": "In our tests on 74 crystals, 83 quadrupole couplings of various elements lay typically 10% from the measured ones, and within 25% four times in five, though small ones can be far off."}, "notes": ["The gradients are for atoms at rest. Vzz is the tensor's principal value of largest size. A coupling is the size of eQVzz/h, for the isotope's tabulated quadrupole moment Q (Stone, IAEA, INDC(NDS)-0833, 2021).", "Spin–orbit coupling is left out, which can move the gradients at and beside Te. In our tests it moved some heavy elements' by next to nothing, and Bi's in Bi₂Se₃ by over half.", "The remaining notes are on the crystal's structure and ground state.", "The gap in r²SCAN+rVV10 is typically 20 to 30% too narrow, by our tests.", "With spin–orbit coupling a gap in r²SCAN+rVV10 is usually too narrow, so it needn't be nearer the real one than the gap without."], "structure": {"cell": {"a": 5.985, "c": 11.837}, "sites": [["Zn", "2a", 0, 0, 0], ["Ga", "2c", 0, 0.5, 0.25], ["Al", "2b", 0, 0, 0.5], ["Te", "8g", 0.2341, 0.263, 0.6328]], "relaxed_in": "r²SCAN+rVV10", "starting_structure": "a calculated one from the Open Quantum Materials Database"}, "values": {"sites": {"Zn": {"Vzz_1e21_V_per_m2": 0.25, "asymmetry": 0.0, "isotope": "67Zn", "quadrupole_coupling_size_MHz": 0.736, "highest_NQR_line_MHz": 0.221}, "Ga": {"Vzz_1e21_V_per_m2": 0.21, "asymmetry": 0.0, "isotope": "69Ga", "quadrupole_coupling_size_MHz": 0.885, "highest_NQR_line_MHz": 0.442}, "Al": {"Vzz_1e21_V_per_m2": -0.018, "asymmetry": 0.0, "Vzz_axis": "along c", "isotope": "27Al", "quadrupole_coupling_size_MHz": 0.063, "highest_NQR_line_MHz": 0.019}, "Te": {"Vzz_1e21_V_per_m2": -27.1, "asymmetry": 0.65}}}, "ground_state": {"method": "r²SCAN+rVV10", "program": "dft", "energy_above_hull_meV_per_atom": 1, "magnetic_order": "none"}, "notes_on_the_results": {"notes": ["By Löwdin's projections, Al's p orbital along the axis of Vzz holds 0.60 electrons, and the two across it 0.62 each on average. These counts move charge from anions to cations, so they compare only between sites with like neighbours, and to about 0.03 electron. In our tests an imbalance of under 0.2 electron followed the gradient poorly."]}, "run_times": {"this_property": ["r²SCAN+rVV10 single point with electric field gradients (7 atoms, 200 k-points): 21 s on 4 vCPUs (AMD EPYC).", "r²SCAN+rVV10 single point (7 atoms, 200 k-points): 29 s on 4 vCPUs (AMD EPYC).", "Together these used 3.3 vCPU-minutes."]}}